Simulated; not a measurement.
{"formula": "NaCo2F5", "space_group": "Cmcm", "property": "Bader charges", "method": {"name": "r²SCAN+U (U = 2.3 eV on Co), with Bader's analysis of the density", "program": "our DFT code", "known_error": "In our tests on over 100 crystals, our DFT code's and VASP's mean charges of an element differed by 0.01 e in the median, and by about 0.3 e at most, in perchlorates, where our DFT code's match a calculation with all the electrons."}, "notes": ["A Bader charge is not an oxidation state: in a salt it's usually smaller, and in an alloy it also counts how the atoms share the space.", "Our own script averages the atoms' charges, and gives any maximum of the density on a bond between two like atoms of a non-metal or metalloid to those atoms.", "The remaining notes are on the crystal's structure and ground state.", "In our tests on five chlorides and bromides, the gap in r²SCAN with a U was up to 1.5 eV too narrow. We have tested no fluoride, whose gap may be several eV too narrow.", "r²SCAN+U can choose the wrong magnetic order, or give one to a crystal that really has none."], "values": {"mean_charges_e": {"Na": 0.92, "Co": 1.54, "F": -0.8}, "mean_basin_volumes_Å3": {"Na": 8.9, "Co": 9.7, "F": 14.7}}, "structure": {"cell": {"a": 3.871, "b": 10.695, "c": 9.899}, "sites": [["Na", "4c", 0, 0.0893, 0.25], ["Co", "8f", 0, 0.3622, 0.0589], ["F", "4c", 0, 0.2972, 0.25], ["F", "8f", 0, 0.1701, 0.5086], ["F", "8f", 0, 0.4595, 0.6206]], "relaxed_in": "r²SCAN+U (U = 2.3 eV on Co)", "starting_structure": "a calculated one from the Alexandria database"}, "ground_state": {"method": "r²SCAN+U", "program": "our DFT code", "energy_above_hull_meV_per_atom": 48, "magnetic_order": "antiferromagnetic"}, "run_times": {"this_property": ["Our DFT code, r²SCAN+U single point with Bader charges (32 atoms, 96 k-points, spin-polarised): 57 s on 16 vCPUs (AMD EPYC)."]}}